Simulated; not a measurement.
{"series": "Reduction of M(VI) with 4 × fluoride, at a net charge of −1, to M(V), with no proton", "what_changes": "the element M", "about": "These values are gathered from the members' own records, and the series may have further members that aren't given here. A pair of members is compared in the methods that have both. The methods disagree on it if two put it in opposite orders, each by more than any stated margin, and it's otherwise too close to tell if one is within that margin. Signs are counted likewise. A percentage is null where the mean size is within the margin. Agreement between methods doesn't show that they're right.", "quantities": [{"quantity": "standard potential against the hydrogen electrode, in V, with no outer waters", "methods_and_checks": ["Single points in def2-TZVPD and SMD water, with any CCSD(T) in a local approximation (DLPNO) and near its basis limit, on B3LYP-D4's structures and vibrations of the lowest forms that a learned potential proposed, at 25 °C. Each species' form was chosen by ωB97M-V, allowing for outer waters, and so needn't be its lowest without them, or in another method. Against 76 potentials that were measured, or follow from measured constants, ωB97M-V's values with no outer waters were 0.47 V off on average (83% of their mean size), with a mean error of +0.43. The other methods' average misses were: PBE0-D3(BJ) 0.36, r²SCAN-D4 0.27, LC-ωPBE-D3(BJ) 0.44, CCSD(T) 0.29 (on 12). Between like-charged cases that differ only in the ion or the ligand, the 104 changes were off by 29% of their measured mean size, and 99% of the 83 of 0.2 V or more had the right sign. Within one oxidation state, the 46 changes were off by 18% of their measured mean size, and 100% of the 35 of 0.2 V or more had the right sign. The check of ωB97M-V, whose marks were 0.3 V, 50% and 85%, was missed."], "members": [{"member": "Mo", "note": "[MoOF₄(OH)]⁻ + e⁻ ⇌ [MoOF₄(OH)]²⁻.", "ωB97M-V": 0.52, "PBE0-D3(BJ)": 0.18, "r²SCAN-D4": -0.21, "LC-ωPBE-D3(BJ)": 0.43}, {"member": "W", "note": "[WOF₄(OH)]⁻ + e⁻ ⇌ [WOF₄(OH)]²⁻.", "ωB97M-V": -0.49, "PBE0-D3(BJ)": -0.77, "r²SCAN-D4": -1.05, "LC-ωPBE-D3(BJ)": -0.58}], "agreement": {"margin": 0.05, "all methods": {"on_each_member's_sign": {"agree": 1, "disagree": 1}, "on_each_pair's_order": {"agree": 1, "disagree": 0}}, "PBE0-D3(BJ) against ωB97M-V": {"on_each_member's_sign": {"agree": 2, "disagree": 0}, "on_each_pair's_order": {"agree": 1, "disagree": 0}, "mean_difference": -0.31, "mean_absolute_difference_as_percent_of_the_mean_size": 61.4, "mean_absolute_difference_in_changes_between_members_as_percent_of_their_mean_size": 5.9}, "r²SCAN-D4 against ωB97M-V": {"on_each_member's_sign": {"agree": 1, "disagree": 1}, "on_each_pair's_order": {"agree": 1, "disagree": 0}, "mean_difference": -0.645, "mean_absolute_difference_as_percent_of_the_mean_size": 127.7, "mean_absolute_difference_in_changes_between_members_as_percent_of_their_mean_size": 16.8}, "LC-ωPBE-D3(BJ) against ωB97M-V": {"on_each_member's_sign": {"agree": 2, "disagree": 0}, "on_each_pair's_order": {"agree": 1, "disagree": 0}, "mean_difference": -0.09, "mean_absolute_difference_as_percent_of_the_mean_size": 17.8, "mean_absolute_difference_in_changes_between_members_as_percent_of_their_mean_size": 0.0}}}]}